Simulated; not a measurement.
{"formula": "InGa3N4", "space_group": "P3m1", "property": "point defect", "of": {"defect": "Si on Ga's site", "site": ["Ga", "1b", "1/3", "2/3", 0.7387]}, "method": {"name": "r²SCAN supercell at one k-point, searched from several starting structures in PBEsol, corrected for its size, and set against HSE06's band edges", "program": "VASP 6.6.1, with our DFT code for the band edges and the permittivity, and pydefect 0.10.1 for the correction"}, "notes": ["Charges from +1 to −1 were calculated, in a supercell of 72 atoms whose images lie 9.8 Å apart. There, at one mean-value k-point, away from Γ, VASP relaxed twelve defect structures with PBEsol, and then, with r²SCAN, the best at each charge that the defect held. A relaxation stops, often at its first step in the second functional, once it is predicted to gain under 4 meV more in the first or 8 meV in the second, and that gain is counted. One that runs out of steps may have up to 50 meV left. The size correction (after Kumagai and Oba) uses a static permittivity of 10.8 to 11.2 by axis. Of three sites it is on the one that is lowest at a charge of +1, by 0.27 and 0.39 eV in PBEsol. Its other charges were started only there, and on another site its levels may differ.", "Only the nearest neighbours are listed, so longer bonds may be left out."], "caution": "Some of these results are doubtful; see the notes after them.", "structure": {"cell": {"a": 3.267, "c": 10.718}, "sites": [["In", "1a", 0, 0, 0], ["Ga", "1a", 0, 0, 0.4997], ["Ga", "1b", "1/3", "2/3", 0.2605], ["Ga", "1b", "1/3", "2/3", 0.7387], ["N", "1a", 0, 0, 0.2031], ["N", "1a", 0, 0, 0.6814], ["N", "1b", "1/3", "2/3", 0.4422], ["N", "1b", "1/3", "2/3", 0.9181]], "relaxed_in": "r²SCAN", "starting_structure": "a calculated one from the Alexandria database"}, "values": {"host_band_gap_eV": 1.86, "stable_charges": [1, 0], "transition_levels": [{"charges": "+1/0", "above_valence_band_eV": 1.84, "below_conduction_band_eV": 0.02, "kind": "shallow donor"}], "formation_energy_with_fermi_level_at_valence_band_top_eV": {"+1": -1.26, "0": 0.58}, "formation_energy_with_fermi_level_in_mid_gap_eV": -0.33, "growth_for_these_energies": {"chemical_potentials_from_elements_at_0_K_eV": {"Si": -2.73, "Ga": -1.11}, "in_equilibrium_with": ["the phases into which the crystal would decompose, in its place", "elemental In", "solid GaN from the Materials Project", "solid InN from the Materials Project", "solid Si₃N₄ from the Materials Project"]}}, "ground_state": {"method": "r²SCAN", "program": "our DFT code", "energy_above_hull_meV_per_atom": 64, "magnetic_order": "none"}, "notes_on_the_results": {"notes": ["Aligned by the mean electrostatic potential, HSE06's valence-band top lies 0.54 eV below r²SCAN's, and its conduction-band bottom 0.26 eV above r²SCAN's, whose gap is 1.05 eV with the supercell's settings. Unless it is said below, a deep level stays put while those edges move, so its depth changes by that edge's shift.", "The level (+1/0) is shallow: no deeper state of its electron was found by a search that began in PBEsol, and a hydrogen-like model with a calculated band mass of 0.15 free-electron masses binds it by roughly 0.017 eV.", "At a charge of +1, it has 4 N at 1.74 to 1.81 Å, where Ga had 4 N at 1.92 to 1.98 Å.", "By these energies the crystal can't form from N₂ at 1000 K and 1 bar (−1.03 eV for N), so, of the growths that its competing phases allow, the one that needs the least of that gas is taken, whether or not it is the best. These energies put the crystal 64 meV per atom above its competing phases of other formulas, so it is taken as level with them, which narrows the chemical potentials' range or fixes them.", "At a charge of −1 the extra electrons spread widely from each of the search's usual starting structures that settled in PBEsol, whose conduction band lies too low. So four distorted starting structures were relaxed again at a k-point where that band lies 0.77 eV higher. None gave a settled structure with those electrons localised in the gap. A DX centre isn't ruled out.", "With the Fermi level less than 1.26 eV above the valence-band top its energy is below zero, so it would form until it had pushed the Fermi level back. No growth is in equilibrium with so unstable a crystal. Its own atoms' chemical potentials are on average 0.06 eV higher than those that are used, and one element's may be many times that, which would shift the formation energies, but not the levels.", "The remaining notes are on the crystal's structure and ground state.", "At its size, the gap in r²SCAN is typically 20 to 40% too narrow, by our tests, and can be under half the real one."], "on_the_method": {"known_error": "Twenty donors' levels were 0.15 eV from measured ones on average, but the seven deeper than 0.1 eV were 0.4 off and the worst 1.4; formation energies were 0.5 eV off for Schottky and Frenkel pairs, nearly all in halides, and a like calculation of neutral oxygen vacancies was 0.8 eV off."}}, "run_times": {"this_property": ["Our DFT code, r²SCAN single point (8 atoms, 144 k-points): 4 s on 4 vCPUs (AMD EPYC).", "Our DFT code, HSE06 single point (8 atoms, 192 k-points): 21 s on 16 vCPUs (AMD EPYC).", "Our DFT code, r²SCAN single point with band energies (8 atoms, 225 k-points, bands at 4 k-points): 5 s on 4 vCPUs (AMD EPYC).", "Our DFT code, r²SCAN DFPT Γ-point phonons, permittivity and Born charges with their ground state (8 atoms, 225 k-points, 972-point k-mesh for the density and further k-points of its own for the field's response): 68 s on 16 vCPUs (AMD EPYC).", "pydefect, finite-size charge corrections, 11 runs: 2 to 3 s each on 4 vCPUs (AMD EPYC), summing to 29 s.", "Its runs, timed or not, include those on the perfect crystal, and any on an element, but not those behind its hull of competing phases."]}}